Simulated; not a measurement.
{"formula": "Ag2Au3Zn7", "space_group": "P2/m", "property": "Mössbauer parameters", "of": {"nucleus": "197Au"}, "method": {"name": "r²SCAN", "program": "dft", "known_error": "Those of linear gold(I) were 11 to 38% too small, and those of square-planar gold(III) up to 1.9 mm/s off, most of all where the measured one is near zero."}, "notes": ["Spin–orbit coupling is left out, which can move the gradients at and beside Au. In our tests it moved some heavy elements' by next to nothing, and Bi's in Bi₂Se₃ by over half.", "Where the asymmetry is near 1, the signs and Vzz's axis say little."], "structure": {"cell": {"a": 4.335, "b": 2.791, "c": 16.135, "beta": 97.32}, "sites": [["Ag", "2m", 0.1498, 0, 0.2914], ["Au", "1a", 0, 0, 0], ["Au", "2n", 0.3006, 0.5, 0.6057], ["Zn", "1e", 0.5, 0.5, 0], ["Zn", "2m", 0.2279, 0, 0.4534], ["Zn", "2m", 0.3995, 0, 0.8124], ["Zn", "2n", 0.0805, 0.5, 0.1459]], "relaxed_in": "r²SCAN", "starting_structure": "a calculated one from the Alexandria database"}, "values": {"sites": {"Au1": {"isomer_shift_mm_per_s": null, "quadrupole_splitting_mm_per_s": -1.35, "Vzz_1e21_V_per_m2": -11.5, "asymmetry": 0.81, "Vzz_axis": "along b (towards a neighbouring Au)"}, "Au2": {"isomer_shift_mm_per_s": null, "quadrupole_splitting_mm_per_s": -2.32, "Vzz_1e21_V_per_m2": -20.4, "asymmetry": 0.65, "Vzz_axis": "along b (towards a neighbouring Au)"}}}, "ground_state": {"method": "r²SCAN", "program": "dft", "energy_above_hull_meV_per_atom": 90, "magnetic_order": "none"}, "notes_on_the_results": {"notes": ["The parameters are for atoms at rest. Velocities are for the γ ray of 77.3 keV. The splitting has the sign of eQVzz, for the ground level's tabulated quadrupole moment Q of +547 mb (Stone, IAEA, INDC(NDS)-0833, 2021). A site's number counts its element's sites in the structure's order.", "At Au1 the isomer shift comes out as +2.29 mm/s.", "At Au2 the isomer shift comes out as +1.31 mm/s.", "By Löwdin's projections in the DFT code, Au1's d orbitals hold 9.76 electrons, and dxy + dx²−y² − (dxz + dyz)/2 − dz² is +0.03, with z along the axis of Vzz; Au2's d orbitals hold 9.78 electrons, and dxy + dx²−y² − (dxz + dyz)/2 − dz² is +0.02, with z along the axis of Vzz. These counts move charge from anions to cations, so they compare only between sites with like neighbours, and to about 0.03 electron. A positive imbalance makes Vzz more positive, but uneven p orbitals, which aren't counted, often outweigh it.", "The isomer shift is against a source in Pt, from the density at the nucleus by a straight line that is fitted to the measured shifts of 12 sites. It misses those by nearly a fifth of their range, so the shift isn't given as a value."]}, "run_times": {"this_property": ["r²SCAN single point with electric field gradients (12 atoms, 990 k-points): 55 s on 16 vCPUs (Intel Xeon).", "r²SCAN single point with electric field gradients on a coarser k-mesh as a check (12 atoms, 450 k-points): 36 s on 4 vCPUs (Intel Xeon).", "r²SCAN single point (12 atoms, 450 k-points): 43 s on 16 vCPUs (Intel Xeon).", "Together these used 29 vCPU-minutes."]}}